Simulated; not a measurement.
{"formula": "Ba2GdInTe5", "space_group": "Cmc2_1", "property": "relaxed structure and ground state", "method": {"name": "PBE", "program": "VASP 6.6.1", "in_general": "The crystal is relaxed with density functional theory in VASP, a plane-wave PAW code, using PBE, a GGA functional, with spin. DFT starts from a learned potential's guess (PET-MAD or PET-OMat) where that lies near the starting structure, and from the starting structure too where the guess goes far. A few collinear magnetic orders are tried wherever a moment survives, and the relaxation keeps the starting symmetry unless such an order lowers it. All this is at 0 K, for perfectly ordered crystals, without zero-point energy, spin–orbit coupling, a Hubbard U or long-range dispersion forces. VASP gives the energies, forces and stresses, and our own optimiser moves the atoms and the cell, with the stress corrected for the finite cutoff.", "caveats": ["Spin–orbit coupling, which is left out, may narrow this gap. In our tests on 257 tellurides, pooled over methods from PBE and r²SCAN to hybrids and G₀W₀, it took 0.2 eV off the gap in the median, and up to 0.6."]}, "caution": "Some of these results are doubtful; see the notes after them.", "values": {"volume_Å3_per_atom": 37.55, "density_g_per_cm3": 5.82, "formation_energy_eV_per_atom": -1.327, "band_gap_eV": 0.69, "least_direct_gap_eV": 0.69, "magnetic_order": "antiferromagnetic", "net_spin_moment_μB_per_formula_unit": 0.0, "largest_atomic_spin_moment_μB": 6.9}, "structure": {"cell": {"a": 4.598, "b": 20.596, "c": 14.272}, "sites": [["Ba", "4a", 0, 0.1196, 0], ["Ba", "4a", 0, 0.1292, 0.3653], ["Gd", "4a", 0, 0.2085, 0.6634], ["In", "4a", 0, 0.4422, 0.2458], ["Te", "4a", 0, 0.05, 0.627], ["Te", "4a", 0, 0.2921, 0.0182], ["Te", "4a", 0, 0.31, 0.3178], ["Te", "4a", 0, 0.3555, 0.6802], ["Te", "4a", 0, 0.4966, 0.9186]], "relaxed_in": "PBE", "starting_structure": "a measured one from the Crystallography Open Database", "before_relaxation": {"space_group": "Cmc2_1", "cell": {"a": 4.501, "b": 20.064, "c": 14.078}, "sites": [["Ba", "4a", 0, 0.1191, 0], ["Ba", "4a", 0, 0.1308, 0.3674], ["Gd", "4a", 0, 0.2091, 0.6648], ["In", "4a", 0, 0.4442, 0.2483], ["Te", "4a", 0, 0.0499, 0.631], ["Te", "4a", 0, 0.292, 0.0218], ["Te", "4a", 0, 0.3097, 0.3166], ["Te", "4a", 0, 0.3562, 0.6818], ["Te", "4a", 0, 0.4959, 0.9207]]}}, "measured": ["The calculation began from the structure of COD 4330903 (Yin et al., Inorganic Chemistry, 2012, doi:10.1021/ic301655e)."], "notes_on_the_results": {"notes": ["Relaxed Ba₂GdInTe₅: space group Cmc2_1, 18 atoms in the primitive cell, 37.55 Å³ per atom, 5.82 g/cm³", "Neighbours: Ba1 and Ba2 have 8 Te at 3.49 to 4.08 Å. Gd has 6 Te at 3.04 to 3.31 Å [GdTe₆ octahedron, angles 84 to 96°]. In has 4 Te (1 at 2.77, 2 at 2.86 and 1 at 2.91 Å) [InTe₄, with angles of 96, 105, 107 and 120°]. Te1 has 2 In at 2.86 Å (107° apart), 1 Gd at 3.31 Å and 2 Ba at 3.94 and 4.08 Å. Te2 has 2 Gd at 3.10 Å (96° apart) and 3 Ba at 3.56 Å. Te3 has 1 In at 2.91 Å, 2 Gd at 3.21 Å and 3 Ba (2 at 3.76 and 1 at 3.78 Å). Te4 has 1 Gd at 3.04 Å and 4 Ba (2 at 3.49 and 2 at 3.52 Å). Te5 has 1 In at 2.77 Å and 4 Ba (2 at 3.55 and 2 at 3.61 Å).", "Formation energy: −1.327 eV per atom, from bcc Ba (space group Im-3m), hcp Gd (space group P6_3/mmc, antiferromagnetic in PBE, unlike the real metal), tetragonal In (space group I4/mmm) and trigonal Te (space group P3_121).", "Magnetism: undecided, since the lowest states are too close to rank with confidence. One has a net moment of 7.0 μB per formula unit, and the results here are for another, which is antiferromagnetic, with no net moment. Spins are parallel out to 4.60 Å, and opposed in all of the Gd–Gd pairs at 7.69 Å and in none at 9.20 Å. The spins form alternating (001) layers, 7.1 Å apart. The moments within atomic spheres, whose radii are about 0.4 of each atom's shortest bond and so grow with it, are Gd ±6.90 μB.", "This is the lowest state found from seven collinear starts. On the structure relaxed from parallel spins, rougher runs with fewer k-points give the states these energies in meV per Gd, by the share of Gd–Gd pairs that are opposed: all at 4.60 Å, half at 7.69 Å and half at 10.55 Å, −2.7; none at 4.60 Å, all at 7.69 Å and all at 10.55 Å, −0.5; none at 4.60 Å, none at 7.69 Å and all at 10.55 Å, −0.4; none at 4.60 Å, half at 7.69 Å and all at 10.55 Å, −0.4; this order (none at 4.60 Å, all at 7.69 Å and none at 10.55 Å), −0.3; parallel, 0. With each relaxed and with the full k-points, this state lies 0.3 meV per Gd below parallel spins. The order that is lowest in the list has no final run to set against this one, so the pattern of the opposed spins is in doubt. The gap depends on the order: in PBE and on the same k-points, the other state, with a net moment of 7.0 μB per formula unit, has a gap that is 0.06 eV narrower. The list leaves out further states, from −0.3 up.", "Band gap (PBE): 0.69 eV, direct, at Γ. Spin–orbit coupling, which is left out, may narrow this gap. In our tests on 257 tellurides, pooled over methods from PBE and r²SCAN to hybrids and G₀W₀, it took 0.2 eV off the gap in the median, and up to 0.6."], "on_the_method": {"caveats": ["The order that is lowest in the list has no final run to set against this one, so the pattern of the opposed spins is in doubt."]}}, "run_times": {"this_calculation": ["The learned potential PET-OMat, first guess at the structure, which DFT may not use (18 atoms): 18 s on 4 vCPUs (AMD EPYC).", "VASP, PBE single point, 11 runs (spin-polarised): from 3.7 min (18 atoms, 24 k-points, light settings) to 73 min (36 atoms, 10 k-points, light settings) on 32 vCPUs (AMD EPYC), summing to 5.8 h.", "The learned potential PET-OMat, finite-difference Hessian to precondition DFT's relaxation, 4 runs (18 atoms): 11 to 16 s each on 4 vCPUs (AMD EPYC), summing to 54 s.", "VASP, PBE relaxation, 4 runs (18 atoms, spin-polarised): from 32 min (40 k-points, 3 steps) to 58 min (20 k-points, 7 steps) on 32 vCPUs (AMD EPYC), summing to 2.9 h.", "VASP, PBE single point with band energies (18 atoms, 40 k-points, bands at 82 k-points, spin-polarised): 61 min on 32 vCPUs (AMD EPYC).", "Together these used 311 vCPU-hours."]}}